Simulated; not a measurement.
{"formula": "DyNi4Si", "space_group": "Cmmm", "property": "plasma frequency and Fermi velocity", "method": {"name": "r²SCAN", "program": "Our DFT code and BoltzTraP2 26.3.1", "known_error": "In our tests on 28 metals, its plasma frequencies missed the measured ones by 13% in the median and were mostly too high, most of all in the magnets Fe and FeSn, at 1.7 and 2.6 times the measured."}, "notes": ["BoltzTraP2 interpolated the bands from 1041 irreducible k-points. The sums over the Fermi surface are at 300 K, without spin–orbit coupling. The plasma frequency is Drude's, unscreened. All electrons are taken to have one mean free path λ, which isn't calculated. Correlations that make electrons heavier are left out.", "The remaining notes are on the crystal's structure and ground state.", "Dy is calculated as trivalent, with its 4f electrons held in the core, so their moment and levels are left out. Its PAW file is pslibrary's, regenerated with an added f projector that was set by agreement with VASP."], "structure": {"cell": {"a": 5.01, "b": 8.085, "c": 3.915}, "sites": [["Dy", "2a", 0, 0, 0], ["Ni", "4f", 0.25, 0.25, 0.5], ["Ni", "4i", 0, 0.3411, 0], ["Si", "2c", 0.5, 0, 0.5]], "relaxed_in": "r²SCAN", "starting_structure": "a calculated one from the Materials Project"}, "values": {"plasma_frequency_eV": 4.45, "rms_fermi_velocity_1e5_m_per_s": 4.19, "resistivity_times_mean_free_path_1e-16_ohm_m2": 11.2, "lowest_plasma_frequency_eV": 3.87, "highest_plasma_frequency_eV": 5.1, "resistivity_times_mean_free_path_along_best_axis_1e-16_ohm_m2": 9.5, "resistivity_times_mean_free_path_along_worst_axis_1e-16_ohm_m2": 15.0}, "ground_state": {"method": "r²SCAN", "program": "our DFT code", "energy_above_hull_meV_per_atom": 0, "magnetic_order_without_4f_moments": "none"}, "notes_on_the_results": {"notes": ["The plasma frequency is 5.10 eV along b, 4.29 along c and 3.87 along a, with a root mean square of 4.45. On their own k-mesh, these sums have 0.57 states per eV and atom at the Fermi level.", "The resistivity times λ is 9.50 × 10⁻¹⁶ Ω m² along b, 10.5 along c and 15.0 along a, with a harmonic mean of 11.2."]}, "run_times": {"this_property": ["Our DFT code, r²SCAN single point with band energies, 3 runs (6 atoms, 576 k-points): from 14 s (bands at 161 k-points) to 21 s (bands at 320 k-points) on 4 vCPUs (AMD EPYC), summing to 54 s.", "Our DFT code, r²SCAN single point with band energies, 2 runs (6 atoms, 576 k-points): 9 s (bands at 1,041 k-points) and 10 s (bands at 406 k-points) on 16 vCPUs (AMD EPYC).", "BoltzTraP2, band interpolation and Boltzmann transport, 3 runs (6 atoms, 6 bands): from 7 s (161 irreducible k-points) to 9 s (1,041 irreducible k-points) on 4 vCPUs (AMD EPYC), summing to 24 s.", "Together these used 10 vCPU-minutes."]}}